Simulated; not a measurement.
{"formula": "Ca2CuRuO6", "space_group": "C2", "property": "plasma frequency and Fermi velocity", "method": {"name": "r²SCAN+U (U = 3 eV on Cu)", "program": "The DFT code and BoltzTraP2 26.3.1", "known_error": "In our tests on 28 metals, its plasma frequencies missed the measured ones by 13% in the median and were mostly too high, most of all in the magnets Fe and FeSn, at 1.7 and 2.6 times the measured."}, "notes": ["BoltzTraP2 interpolated the bands from 1305 irreducible k-points. The sums over the Fermi surface are at 300 K, without spin–orbit coupling. The plasma frequency is Drude's, unscreened. All electrons are taken to have one mean free path λ, which isn't calculated. Correlations that make electrons heavier are left out.", "These figures depend on the U, and this method can leave a real Mott insulator metallic.", "These are the figures of the magnetic order that is given, and can change much with that order.", "The remaining notes are on the crystal's structure and ground state.", "The crystal's structure is within 0.1 Å of space group C2/m.", "r²SCAN+U can choose the wrong magnetic order, or give one to a crystal that really has none."], "caution": "Some of these results are doubtful; see the notes after them.", "structure": {"cell": {"a": 9.292, "b": 5.403, "c": 5.479, "beta": 125.62}, "sites": [["Ca", "4c", 0.2502, 0, 0.2639], ["Cu", "2a", 0, 0.4973, 0], ["Ru", "2b", 0, 0.9966, 0.5], ["O", "4c", 0.0549, 0.2445, 0.3131], ["O", "4c", 0.0558, 0.7503, 0.3104], ["O", "4c", 0.2453, 0.9896, 0.8424]], "relaxed_in": "r²SCAN+U (U = 3 eV on Cu)", "starting_structure": "a calculated one from the Alexandria database"}, "values": {"plasma_frequency_eV": 0.38, "rms_fermi_velocity_1e5_m_per_s": 1.02, "resistivity_times_mean_free_path_1e-16_ohm_m2": 380, "lowest_plasma_frequency_eV": 0.28, "highest_plasma_frequency_eV": 0.45, "resistivity_times_mean_free_path_along_best_axis_1e-16_ohm_m2": 284, "resistivity_times_mean_free_path_along_worst_axis_1e-16_ohm_m2": 701, "spin_polarisation_of_current_percent": 100}, "ground_state": {"method": "r²SCAN+U", "program": "dft", "energy_above_hull_meV_per_atom": 56, "magnetic_order": "ferrimagnetic"}, "notes_on_the_results": {"notes": ["The plasma frequency is 0.45 eV at 18° from c, 0.39 along b and 0.28 at 18° from the normal to the bc plane, with a root mean square of 0.38.", "The resistivity times λ is 284 × 10⁻¹⁶ Ω m² at 16° from c, 339 along b and 701 at 16° from the normal to the bc plane, with a harmonic mean of 380.", "The mean plasma frequency is 0.38 eV for the majority spin and 0.00 eV for the minority spin, which add in squares. In these sums the two spins have 0.06 and 0.00 states per eV and atom. With one relaxation time, the current's spin polarisation is 100%, in favour of the majority spin.", "In this method it has few carriers, whose number rests on a slight overlap of the bands, so these figures are only rough.", "The remaining notes are on the crystal's structure and ground state.", "The crystal comes out as a metal with its U, which suits insulators: a U favours moments, and an order of charges or orbitals that would open a gap can be missed.", "The ground state leaves out spin–orbit coupling, which is strong on Ru, and can change or remove the moments, and with them the order and any gap."]}, "run_times": {"this_property": ["r²SCAN+U single point with band energies, 6 runs (10 atoms, 810 k-points, spin-polarised): from 39 s (bands at 652 k-points) to 82 s (bands at 320 k-points) on 16 vCPUs, summing to 5.7 min.", "BoltzTraP2, band interpolation and Boltzmann transport, 3 runs (10 atoms, 5 bands): from 3 s (205 irreducible k-points) to 7 s (1,305 irreducible k-points) on 4 vCPUs (Intel Xeon), summing to 13 s.", "Together these used 92 vCPU-minutes."]}}